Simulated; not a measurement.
{"formula": "BaMnSbF", "space_group": "P4/nmm", "property": "surface energy and band edges", "of": {"face": "(1 0 1)", "termination": "Sb, with MnF at 0.67 Å beneath it as cut"}, "method": {"name": "r²SCAN+rVV10 on a slab, with HSE06 for the band edges that are marked so", "program": "dft", "known_error": "Magnets with a gap are untested, and on ten faces of other crystals ionisation energies were on average 0.8 eV too low in r²SCAN and 0.4 eV off in HSE06, and up to 1.7 and 1.1 too low."}, "notes": ["The slab was started in the crystal's magnetic order, and no other was tried at the face.", "The band edges are the crystal's own, and leave out the face's states in the gap.", "The moments are sizes, for each element's outermost atoms, however deep those lie. Each is within a sphere whose radius is about 0.4 of its atom's shortest bond, so a change in that bond at the face changes the value by that alone.", "The cut breaks 8.4 Ba–Sb (3.64 Å), 4.2 Ba–F (2.65 Å) and 4.2 Mn–Sb (2.75 Å) bonds per nm², besides 4.2 Mn–Mn (3.15 Å) contacts, for the two new faces together.", "The slab's atoms weren't shaken in DFT, so any distortion that orders the orbitals at the face may have been missed. In our tests with a U on six faces whose ions have a choice of orbitals, shaking lowered two surface energies, by 12 and 23%.", "The slab is bare and stoichiometric. A learned potential (PET-OMat) chose its cut and starting positions, from which r²SCAN+rVV10 relaxed it, with its middle held. A reconstruction may have been missed.", "The remaining notes are on the crystal's structure and ground state.", "Without a U, the gap in r²SCAN+rVV10 of a compound with moments on an open d shell can be several times too narrow.", "With spin–orbit coupling a gap in r²SCAN+rVV10 is usually too narrow, so it needn't be nearer the real one than the gap without.", "r²SCAN+rVV10 can choose the wrong magnetic order, or give one to a crystal that really has none."], "structure": {"origin_choice": 2, "cell": {"a": 4.459, "c": 9.727}, "sites": [["Ba", "2c", 0.25, 0.25, 0.3535], ["Mn", "2a", 0.75, 0.25, 0], ["Sb", "2c", 0.25, 0.25, 0.8338], ["F", "2b", 0.75, 0.25, 0.5]], "relaxed_in": "r²SCAN+rVV10", "starting_structure": "a calculated one from the Materials Project", "slab": {"atoms": 40, "thickness_A": 20.3, "surface_cell": {"a": 4.46, "b": 10.7, "gamma": 90.0}}}, "values": {"surface_energy_J_per_m2": 0.81, "ionisation_energy_eV": 4.42, "electron_affinity_eV": 3.34, "ionisation_energy_hse06_eV": 4.73, "electron_affinity_hse06_eV": 3.18, "gap_at_face_eV": 0.78, "filled_surface_states_above_valence_top_eV": 0.3, "tensile_surface_stress_averaged_over_directions_N_per_m": 0.3, "outer_atoms_move_out_from_slab_middle_A": {"Sb": 0.03}, "moment_within_spheres_of_topmost_atoms_μB": {"Mn": 4.16}, "their_moment_within_spheres_in_the_crystal_μB": {"Mn": 4.17}}, "ground_state": {"method": "r²SCAN+rVV10", "program": "dft", "energy_above_hull_meV_per_atom": 0, "magnetic_order": "antiferromagnetic"}, "notes_on_the_results": {"notes": ["The values leave out spin–orbit coupling, which takes the crystal's gap from 1.08 to 0.98 eV, and can move both band edges.", "Another cut of this face gives 0.8 J/m²."]}, "run_times": {"this_property": ["The learned potential PET-OMat, first guess at the structure, which DFT may not use (8 atoms): 10 s on 4 vCPUs (AMD EPYC).", "The learned potential PET-OMat, screening and relaxations of candidate slabs, 4 runs (at most 96 atoms): from 35 s (1 face) to 3.5 min (12 faces) on 16 vCPUs, summing to 5.3 min.", "r²SCAN+rVV10 single point, 18 runs (spin-polarised): from 18 s (24 atoms, 6 k-points, cell with vacuum) to 6.9 min (24 atoms, 169 k-points, cell with vacuum) on 16 vCPUs (AMD EPYC), summing to 25 min.", "r²SCAN+rVV10 single point, 7 runs (8 atoms, spin-polarised): from 12 s (75 k-points) to 34 s (189 k-points) on 4 vCPUs (AMD EPYC), summing to 2.7 min.", "r²SCAN+rVV10 relaxation in a fixed cell, 8 runs (spin-polarised, cell with vacuum): from 44 s (24 atoms, 8 k-points, 6 steps) to 96 s (48 atoms, 8 k-points, 4 steps) on 16 vCPUs (AMD EPYC), summing to 9.4 min.", "r²SCAN+rVV10 single point with band energies, 4 runs (bands at 21 k-points, spin-polarised, cell with vacuum): from 2.1 min (40 atoms, 10 k-points) to 4.1 min (48 atoms, 21 k-points) on 16 vCPUs (AMD EPYC), summing to 11 min.", "r²SCAN+rVV10 single point with band energies (8 atoms, 75 k-points, bands at 1 k-point, spin-polarised): 11 s on 4 vCPUs (AMD EPYC).", "HSE06 single point with band energies (8 atoms, 75 k-points, bands at 1 k-point, spin-polarised): 32 s on 16 vCPUs (AMD EPYC).", "PBEsol+U single point (8 atoms, 16 k-points, spin-polarised): 7 s on 4 vCPUs (AMD EPYC).", "HSE06 single point, 5 runs (spin-polarised): from 28 s (8 atoms, 75 k-points) to 5.0 min (32 atoms, 8 k-points, cell with vacuum) on 16 vCPUs (AMD EPYC), summing to 13 min.", "Together these used 17 vCPU-hours.", "These runs were for 6 cuts of its faces together."]}}